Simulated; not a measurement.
{"formula": "FeCo2", "space_group": "Cmcm", "property": "magnetic moments under pressure", "method": {"name": "r²SCAN, from cells of slightly less and more volume with the shape and atoms relaxed, at 0 K", "program": "dft", "known_error": "In our tests of r²SCAN on three strongly magnetic metals, the net moment's fall with pressure was within 12% of the measured one in two of them, but three times too small in YFe₂, and in 29 crystals whose d ln m/d ln V was 1 or more, another meta-GGA found no magnetic order in half, and typically differed by a factor of two in the rest."}, "notes": ["The remaining notes are on the crystal's structure and ground state.", "r²SCAN puts the magnetic metals Cr, Fe and Co too low in energy beside many of their compounds, so one that has been made can seem unstable, most of all where that element is among its competing phases.", "r²SCAN can give a metal moments that are too large, or that the real one lacks, and can choose the wrong order."], "caution": "The crystal's structure or ground state is in some doubt; see the notes after the results.", "structure": {"cell": {"a": 3.989, "b": 12.029, "c": 2.811}, "sites": [["Fe", "4c", 0, 0.0854, 0.25], ["Co", "4c", 0, 0.4173, 0.25], ["Co", "4c", 0, 0.7506, 0.25]], "relaxed_in": "r²SCAN", "starting_structure": "a calculated one from the Alexandria database"}, "values": {"log_moment_slope_with_log_volume": 0.42, "hydrostatic_bulk_modulus_GPa": 200}, "ground_state": {"method": "r²SCAN", "program": "dft", "energy_above_hull_meV_per_atom": 41, "magnetic_order": "ferromagnetic"}, "notes_on_the_results": {"notes": ["With 2% less and more volume (steps of 0.02 in ln V), and the shape and atoms relaxed, in the same magnetic order, the pressure changes by +4.18 and −3.84 GPa, which is a bulk modulus of 200 GPa. Each 1% of volume changes a by 0.33%, b by 0.32% and c by 0.35%.", "The integral of the spin density's size, which is 2.48 μB per atom, changes by −0.87% when squeezed and by +0.80% when stretched, so d ln m/d ln V is 0.42. The net moment changes by −0.049 and +0.043 μB per formula unit.", "The remaining notes are on the crystal's structure and ground state.", "Another structure of this formula, one from Alexandria in space group P4/mmm, lies 29 meV per atom below the crystal."]}, "run_times": {"this_property": ["r²SCAN relaxation in a fixed cell, 6 runs (6 atoms, 1,296 k-points, spin-polarised): from 7 s (1 step) to 55 s (3 steps) on 16 vCPUs, summing to 3.4 min."]}}